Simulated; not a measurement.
{"formula": "RbYbGaTe3", "space_group": "Cmcm", "property": "relaxed structure and formation energy", "method": {"name": "r²SCAN+rVV10", "program": "dft", "known_error": "On compounds with a large volume per atom in our tests, it missed measured formation enthalpies by 0.06 eV per atom and volumes by 1.7% on average. Its competing phases and elements may have used any of our builds. Put on one zero, their energies agreed within 0.13 meV per atom in nine of ten, but about one magnetic run in fifty ended in another state."}, "notes": ["A learned potential took the relaxation's first steps, and DFT finished it. No distortion of lower symmetry was looked for, except any that an order of spins or orbitals brings, so the crystal may be unstable against one.", "The values with spin–orbit coupling rest on a further run, with no atom moved and the spins started along c. All the others leave it out.", "The hull is built from a list of measured and predicted phases of these elements, in the same method. Most of those were relaxed by a learned potential and then loosely by DFT, which in a few left the potential's cell as it was.", "A label such as Te1 counts that element's sites, in the structure's order.", "The formation energy is relative to bcc Rb, fcc Yb, α-Ga and trigonal Te.", "Our list of phases has no other structure of this formula, so none was compared.", "r²SCAN binds trivalent Yb too weakly, by about 0.6 eV for each Yb atom beyond its usual error, and divalent YbCl₂ by 0.4, in our tests against measurement.", "r²SCAN+rVV10 can give a metal moments that are too large, or that the real one lacks, and can choose the wrong order."], "caution": "Some of these results are doubtful; see the notes after them.", "values": {"formation_energy_eV_per_atom": -1.157, "energy_above_hull_meV_per_atom": 31, "cohesive_energy_eV_per_atom": 3.43, "band_gap_eV": 0.0, "states_at_fermi_level_per_eV_per_atom": null, "unenhanced_sommerfeld_coefficient_mJ_per_K2_per_mol_of_atoms": null, "density_g_per_cm3": 5.64, "volume_Å3_per_atom": 34.9, "magnetic_order": "ferromagnetic", "kind_of_order_is_decided_in_this_method": false, "net_moment_μB_per_formula_unit": 0.22, "formation_energy_with_spin_orbit_eV_per_atom": -1.149, "band_gap_with_spin_orbit_eV": 0.0, "states_at_fermi_level_with_spin_orbit_per_eV_per_atom": null, "dimensions_of_bonding": 3, "is_polar": false, "nearest_neighbours_Å": {"Ga–Te": 2.62, "Yb–Te": 3.1, "Rb–Te": 3.69}, "neighbours": {"Rb": "8 Te (2 at 3.69, 4 at 3.70 and 2 at 4.14 Å) and 2 Ga at 4.08 Å", "Yb": "6 Te (2 at 3.10 and 4 at 3.14 Å) [YbTe₆ octahedron]", "Ga": "4 Te (2 at 2.62 and 2 at 2.76 Å) [GaTe₄ tetrahedron]", "Te1": "2 Ga at 2.76 Å (109° apart), 2 Yb at 3.10 Å and 2 Rb at 3.69 Å", "Te2": "1 Ga at 2.62 Å, 2 Yb at 3.14 Å and 3 Rb (2 at 3.70 and 1 at 4.14 Å)"}, "shortest_distances_of_other_pairs_Å": {"Yb–Ga": 3.75}, "lowest_mixture_of_other_formulas": [{"formula": "RbGaTe2", "space_group": "C2/c", "share_of_atoms": 0.444, "formation_energy_eV_per_atom": -0.849, "structure_is_from": "Alexandria"}, {"formula": "RbYb3Te4", "space_group": "P6_3/mmc", "share_of_atoms": 0.444, "formation_energy_eV_per_atom": -1.719, "structure_is_by_analogy": true}, {"formula": "GaTe", "space_group": "C2/m", "share_of_atoms": 0.111, "formation_energy_eV_per_atom": -0.416, "structure_is_from": "the Materials Project"}], "energy_above_that_mixture_meV_per_atom": 31}, "structure": {"cell": {"a": 4.493, "b": 15.853, "c": 11.762}, "sites": [["Rb", "4c", 0, 0.2532, 0.25], ["Yb", "4a", 0, 0, 0], ["Ga", "4c", 0, 0.5382, 0.25], ["Te", "4c", 0, 0.9376, 0.25], ["Te", "8f", 0, 0.3706, 0.5643]], "relaxed_in": "r²SCAN+rVV10", "before_relaxation": {"source": "a calculated one from the Open Quantum Materials Database", "space_group": "Cmcm", "cell": {"a": 4.441, "b": 16.526, "c": 12.15}, "sites": [["Rb", "4c", 0, 0.2542, 0.25], ["Yb", "4a", 0, 0, 0], ["Ga", "4c", 0, 0.5447, 0.25], ["Te", "4c", 0, 0.9412, 0.25], ["Te", "8f", 0, 0.3719, 0.5683]]}}, "notes_on_the_results": {"notes": ["Through its 6 Te, Yb shares edges with 2 Yb and 4 Ga, and corners with 2 Yb (Yb–Te–Yb 143°). Through its 4 Te, Ga shares edges with 4 Yb, and corners with 2 Ga (Ga–Te–Ga 109°). That count leaves out Rb.", "The magnetic order is undecided, since the lowest states are too close to rank with confidence.", "It has no gap, as the valence and conduction bands overlap, by at least 0.39 eV. r²SCAN puts ytterbium's filled 4f states too high, which often closes a gap, and then makes its magnetic order unreliable. In that functional the crystal's electrons nearly fill whole bands, so the real one may well be a semiconductor.", "Its moment on Yb probably comes from its 4f states lying too high, since divalent Yb has none.", "No value is given for the states at the Fermi level or the Sommerfeld coefficient, since the states vary too steeply with energy there for an average to describe them."]}, "run_times": {"relaxation_and_ground_state": ["The learned potential PET-MAD, first guess at the structure, which DFT may not use (12 atoms): 10 s on 4 vCPUs (AMD EPYC).", "r²SCAN+rVV10 single point, 2 runs (12 atoms): 57 s (24 k-points, spin-polarised) and 59 s (96 k-points, light settings) on 4 vCPUs (Intel Xeon).", "r²SCAN+rVV10 single point, 13 runs (spin-polarised): from 10 s (12 atoms, 96 k-points, light settings) to 84 s (24 atoms, 160 k-points) on 16 vCPUs, summing to 6.9 min.", "r²SCAN+rVV10 relaxation (12 atoms, 96 k-points, spin-polarised, 8 steps): 81 s on 16 vCPUs (Intel Xeon).", "r²SCAN+rVV10 single point with band energies (12 atoms, 320 k-points, bands at 131 k-points, spin-polarised): 1.7 min on 16 vCPUs (Intel Xeon).", "r²SCAN+rVV10 single point with density of states (12 atoms, 81 k-points, 648-point k-mesh for the density of states, spin-polarised): 19 s on 16 vCPUs (AMD EPYC).", "r²SCAN+rVV10+SOC single point with density of states (12 atoms, 81 k-points, 648-point k-mesh for the density of states): 98 s on 16 vCPUs (Intel Xeon).", "Together these used 3.3 vCPU-hours."]}}